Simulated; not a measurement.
{"formula": "Y3Ir2Zn", "space_group": "P4/mmm", "property": "relaxed structure and formation energy", "method": {"name": "r²SCAN", "program": "our DFT code", "known_error": "On alloys and other crystals with few anions or none in our tests, it missed measured formation enthalpies by 0.05 eV per atom and volumes by 1.5% on average. Its competing phases and elements may have used any of our builds. Put on one zero, their energies agreed within 0.13 meV per atom in nine of ten, but about one magnetic run in fifty ended in another state."}, "notes": ["A learned potential took the relaxation's first steps, and DFT finished it. No distortion of lower symmetry was looked for, except any that an order of spins or orbitals brings, so the crystal may be unstable against one.", "The values with spin–orbit coupling rest on a further run, with no atom moved. All the others leave it out. In our tests on six compounds, our DFT code and VASP differed by 0.01 eV per atom on average in the coupling's effect on the formation energy.", "The hull is built from a list of measured and predicted phases of these elements, in the same method. Most of those were relaxed by a learned potential and then loosely by DFT, which in a few left the potential's cell as it was.", "In our tests the cohesive energies of 22 transition metals missed by 0.4 eV per atom on average, and a compound carries its elements' errors in proportion.", "The states at the Fermi level are averaged over about 0.1 eV.", "A label such as Y1 counts that element's sites, in the structure's order.", "The formation energy is relative to hcp Y (ferromagnetic in r²SCAN, unlike the real metal; the moments lower that metal by about 40 meV per Y atom), fcc Ir and hcp Zn.", "Our list of phases has no other structure of this formula, so none was compared."], "values": {"formation_energy_eV_per_atom": -0.731, "energy_above_hull_meV_per_atom": 54, "cohesive_energy_eV_per_atom": 5.41, "band_gap_eV": 0.0, "states_at_fermi_level_per_eV_per_atom": 0.52, "unenhanced_sommerfeld_coefficient_mJ_per_K2_per_mol_of_atoms": 1.22, "density_g_per_cm3": 9.53, "volume_Å3_per_atom": 20.8, "magnetic_order": "none", "formation_energy_with_spin_orbit_eV_per_atom": -0.716, "band_gap_with_spin_orbit_eV": 0.0, "states_at_fermi_level_with_spin_orbit_per_eV_per_atom": 0.52, "dimensions_of_bonding": 3, "is_polar": false, "nearest_neighbours_Å": {"Y–Ir": 2.94, "Y–Zn": 3.08}, "neighbours": {"Y1": "8 Ir at 2.99 Å and 6 Y (2 at 3.36 and 4 at 3.45 Å)", "Y2": "4 Ir at 2.94 Å, 4 Zn at 3.08 Å and 5 Y (1 at 3.36 and 4 at 3.45 Å)", "Ir": "8 Y (4 at 2.94 and 4 at 2.99 Å), 5 Ir (1 at 3.44 and 4 at 3.45 Å) and 1 Zn at 3.51 Å", "Zn": "8 Y at 3.08 Å, 4 Zn at 3.45 Å and 2 Ir at 3.51 Å"}, "lowest_mixture_of_other_formulas": [{"formula": "Y5Ir3", "space_group": "P4/ncc", "share_of_atoms": 0.485, "formation_energy_eV_per_atom": -0.832, "structure_is_from": "the Materials Project"}, {"formula": "Y2Ir2Zn", "space_group": "Immm", "share_of_atoms": 0.379, "formation_energy_eV_per_atom": -0.843, "structure_is_from": "OQMD"}, {"formula": "YZn2", "space_group": "Imma", "share_of_atoms": 0.136, "formation_energy_eV_per_atom": -0.453, "structure_is_by_analogy": true}], "energy_above_that_mixture_meV_per_atom": 54}, "structure": {"cell": {"a": 3.455, "c": 10.458}, "sites": [["Y", "1a", 0, 0, 0], ["Y", "2g", 0, 0, 0.321], ["Ir", "2h", 0.5, 0.5, 0.1645], ["Zn", "1d", 0.5, 0.5, 0.5]], "relaxed_in": "r²SCAN", "before_relaxation": {"source": "a calculated one from the Open Quantum Materials Database", "space_group": "P4/mmm", "cell": {"a": 3.471, "c": 10.534}, "sites": [["Y", "1a", 0, 0, 0], ["Y", "2g", 0, 0, 0.3207], ["Ir", "2h", 0.5, 0.5, 0.1654], ["Zn", "1d", 0.5, 0.5, 0.5]]}}, "notes_on_the_results": {"notes": ["Weak moments appear on a coarse mesh of k-points, but not on the finest."]}, "run_times": {"relaxation_and_ground_state": ["The learned potential PET-MAD, first guess at the structure, which DFT may not use (6 atoms): 8 s on 4 vCPUs (AMD EPYC).", "Our DFT code, r²SCAN single point, 12 runs: from 5 s (6 atoms, 256 k-points, light settings) to 29 s (6 atoms, 726 k-points, spin-polarised) on 4 vCPUs (AMD EPYC), summing to 2.9 min.", "Our DFT code, r²SCAN relaxation, 3 runs (6 atoms): from 8 s (726 k-points, 4 steps) to 13 s (288 k-points, spin-polarised, 5 steps) on 16 vCPUs (AMD EPYC), summing to 32 s.", "Our DFT code, r²SCAN single point with band energies (6 atoms, 384 k-points, bands at 168 k-points): 11 s on 4 vCPUs (AMD EPYC).", "Our DFT code, r²SCAN single point with density of states (6 atoms, 144 k-points, 1,152-point k-mesh for the density of states): 11 s on 4 vCPUs (AMD EPYC).", "Our DFT code, r²SCAN+SOC single point with density of states (6 atoms, 144 k-points, 1,152-point k-mesh for the density of states): 14 s on 16 vCPUs (AMD EPYC).", "Together these used 26 vCPU-minutes."]}}